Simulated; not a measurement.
{"series": "Layers of N(CH3)3*, on the faces of conductors", "what_changes": "the face", "about": "These values are gathered from the members' own records, and the series may have further members that aren't given here. A pair of members is compared in the methods that have both. The methods disagree on it if two put it in opposite orders, each by more than any stated margin, and it's otherwise too close to tell if one is within that margin. Signs are counted likewise. A percentage is null where the mean size is within the margin. Agreement between methods doesn't show that they're right.", "quantities": [{"quantity": "the rise in the mean energy of a copy from a lone one to 3 a nm², with the layer's energy taken as linear between the calculated counts, in eV", "methods_and_checks": ["Plane-wave PAW DFT. rev-vdW-DF2 made the structures and vibrations, from starts that learned potentials proposed, and r²SCAN+rVV10, optB88-vdW and RPBE are single points on those structures. optB88-vdW is close kin to rev-vdW-DF2, so their agreement shows little. RPBE has no dispersion, so it binds large fragments too weakly, to the slab and to each other. A star marks what is adsorbed. Energies are electronic, with no zero-point energy unless they say so. PET-MAD ran with D3 dispersion. Each layer is the lowest that was found with every copy whole and touching the slab, and with no atom of the slab over about 1.8 Å from its site. It has to repeat with the cell, so an order that doesn't fit is missed. Copies may not come within bonding distance, of about 1.25 single bonds, except by metal, Si or B atoms, or as bare P. Nothing here tests a layer against breaking up, or against a compound of the film. Against the 7 densest layers seen in vacuum on Ru and Rh, the mean absolute error was 0.10 of a layer (17% of the mean size) in rev-vdW-DF2, 0.14 (23%) in r²SCAN+rVV10, 0.10 (17%) in optB88-vdW and 0.08 (14%) in RPBE. Ours end where one more molecule binds by under 30 kT, partly at assumed temperatures, and Cl's and Br's were 56% and 31% too dense in rev-vdW-DF2, though slow sticking may limit the measured ones. Against 2 measured falls of binding with coverage on Ru, the mean absolute error was 0.18 eV (41% of the mean size) in rev-vdW-DF2, 0.15 (34%) in r²SCAN+rVV10, 0.18 (40%) in optB88-vdW and 0.07 (16%) in RPBE. So rev-vdW-DF2 met our pass mark (20% in the layers, and 0.2 eV and 50% in the falls). No measured case was of a large ligand, or on Mo or a compound."], "members": [{"member": "Al₃Sc(111)", "rev-vdW-DF2": 0.13, "r²SCAN+rVV10": 0.15, "optB88-vdW": 0.1, "RPBE": 0.32}, {"member": "Ir(111)", "rev-vdW-DF2": 0.47, "r²SCAN+rVV10": 0.51, "optB88-vdW": 0.43, "RPBE": 0.57}, {"member": "Mo(110)", "rev-vdW-DF2": 0.31, "r²SCAN+rVV10": 0.33, "optB88-vdW": 0.28, "RPBE": 0.45}, {"member": "NiAl(100)", "rev-vdW-DF2": 0.25, "r²SCAN+rVV10": 0.26, "optB88-vdW": 0.23, "RPBE": 0.42}, {"member": "Pt(111)", "rev-vdW-DF2": 0.44, "r²SCAN+rVV10": 0.49, "optB88-vdW": 0.4, "RPBE": 0.52}, {"member": "Rh(111)", "rev-vdW-DF2": 0.38, "r²SCAN+rVV10": 0.4, "optB88-vdW": 0.34, "RPBE": 0.46}, {"member": "Ru(0001)", "rev-vdW-DF2": 0.39, "r²SCAN+rVV10": 0.43, "optB88-vdW": 0.35, "RPBE": 0.45}, {"member": "RuAl(110)", "rev-vdW-DF2": 0.37, "r²SCAN+rVV10": 0.36, "optB88-vdW": 0.34, "RPBE": 0.58}, {"member": "W(110)", "rev-vdW-DF2": 0.33, "r²SCAN+rVV10": 0.36, "optB88-vdW": 0.29, "RPBE": 0.47}], "agreement": {"margin": 0.03, "all methods but RPBE": {"on_each_member's_sign": {"agree": 9, "disagree": 0}, "on_each_pair's_order": {"agree": 29, "disagree": 0, "too_close_to_tell": 7}}, "all methods": {"on_each_member's_sign": {"agree": 9, "disagree": 0}, "on_each_pair's_order": {"agree": 21, "disagree": 3, "too_close_to_tell": 12}}, "r²SCAN+rVV10 against rev-vdW-DF2": {"on_each_member's_sign": {"agree": 9, "disagree": 0}, "on_each_pair's_order": {"agree": 29, "disagree": 0, "too_close_to_tell": 7}, "mean_difference": 0.0244, "mean_absolute_difference_as_percent_of_the_mean_size": 7.8, "mean_absolute_difference_in_changes_between_members_as_percent_of_their_mean_size": 17.8}, "optB88-vdW against rev-vdW-DF2": {"on_each_member's_sign": {"agree": 9, "disagree": 0}, "on_each_pair's_order": {"agree": 31, "disagree": 0, "too_close_to_tell": 5}, "mean_difference": -0.0344, "mean_absolute_difference_as_percent_of_the_mean_size": 10.1, "mean_absolute_difference_in_changes_between_members_as_percent_of_their_mean_size": 6.5}, "RPBE against rev-vdW-DF2": {"on_each_member's_sign": {"agree": 9, "disagree": 0}, "on_each_pair's_order": {"agree": 23, "disagree": 1, "too_close_to_tell": 12}, "mean_difference": 0.13, "mean_absolute_difference_as_percent_of_the_mean_size": 38.1, "mean_absolute_difference_in_changes_between_members_as_percent_of_their_mean_size": 53.7}}}]}